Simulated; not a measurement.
{"material": "NbRh₃ on GaAs(110)", "family": "metallic compounds on III–V and II–VI semiconductors", "design": {"semiconductor": "GaAs", "face": "(110)", "contact": "NbRh3"}, "name": "NbRh₃ on GaAs(110)", "semiconductor": "GaAs", "semiconductor_face": "(110)", "contact": "NbRh3", "contact_structure": "relaxed from COD 1539040", "contact_space_group": "Pm-3m", "spin": "none, so any magnetic order is left out", "terminating_element": null, "segregated_element": null, "method": "Periodic cells of alternating semiconductor and contact, each with two interfaces and its own orientation of the contact, which takes the strain. The learned potential PET-MAD chose each cell's endings and arrangement. Our DFT code then relaxed all but the semiconductor's middle in r²SCAN (PAW, 480 eV). A barrier joins r²SCAN's Fermi level to the bulk's HSE06 band edges through the electrostatic potential in that middle, with spin–orbit coupling in the valence edge. It and the interface energy are means of the cell's two interfaces. The interface energy is against the bulk semiconductor and the strained contact, whose strain energy is the learned potential's, at the chemical potentials given, which are in the middle of any range that is left free, and against the pure element for any added atoms. That with no reservoir has each cell at the potentials that favour it least, of those that the two crystals allow. A relaxation has settled once its forces are under 0.12 eV/Å and the next step promises under 0.03 eV, or once they are under 0.35 eV/Å and two steps have gained under 0.03 eV.", "check_against_measurements": {"summary": "This method failed its comparison with measurements on such contacts. Against 47 published barriers of cleanly laid contacts on III–V crystals, nearly all pure metals and two on an antimony-covered face, it was 0.30 eV off (root mean square), and 0.19 eV too low on average. The difference between two contacts on one crystal was 0.22 eV off, which is worse than the 0.17 eV of predicting none, though the difference between two semiconductors under one metal did beat that. These compounds, the ordered alloys and interface energies are unchecked. So these values are this method's, and aren't known to be a real contact's.", "properties": {}}, "notes": ["arsenic's chemical potential is against its layers as r²SCAN relaxed them, which lie much further apart than in grey arsenic", "every interface is clean and at 0 K; the search lets the outer 3 to 4 Å of each crystal mix, which for a reactive metal can take up most or all of the contact, as that may be only 11 Å thick", "the search is short and can miss the lowest arrangement, and the barriers have no image lowering or band bending", "the k-mesh is shifted to leave out the zone's centre, so states at a band's very edge aren't sampled; a negative barrier means that the Fermi level lies in the band, and its size is rough", "VASP supplied the band edges' small steps from the k-mesh to the true extrema, and the spin–orbit shift"], "caution": "Some of these results are doubtful; see the notes after them.", "electron_barrier_eV": 0.62, "hole_barrier_eV": 0.61, "hse06_band_gap_eV": 1.23, "interface_energy_J_per_m2": 0.61, "interface_energy_with_no_reservoir_J_per_m2": 1.1, "values_are": "means over the cells", "cells_without_a_result": 0, "barrier_standard_error_eV": 0.07, "barrier_standard_error_is": "from the 0.14 eV by which such a contact's cells usually scatter", "chemical_potentials_against_the_elements_eV": {"Ga": -0.45, "As": -0.45, "Nb": -1.15, "Rh": -0.38}, "cells": [{"contact_face": "(100)", "contact_strains_percent": [3.7, -2.2], "area_angstrom2": 90.9, "formula": "As52Ga53Nb18Rh67", "electron_barrier_eV": 0.51, "hole_barrier_eV": 0.72, "interface_energy_J_per_m2": 0.65, "k_mesh": [4, 2, 1], "largest_force_eV_per_angstrom": 0.073, "relaxation_settled": true, "thickest_mixed_layer_angstrom": 0.4, "contact_atoms": 85, "contact_atoms_over_3.6_angstrom_from_the_semiconductors": 46, "structure_from_the_learned_potential": {"lattice_angstrom": [[8.019, 0.0, 0.0], [0.0, 11.341, 0.0], [3.158, 1.623, 39.389]], "species": ["Rh", "Rh", "Rh", "Rh", "Rh", "Nb", "Nb", "Nb", "Rh", "Nb", "Nb", "Nb", "Rh", "Rh", "Rh", "Rh", "Rh", "Rh", "Rh", "Rh", "Rh", "Rh", "Rh", "Rh", "As", "Ga", "As", "Ga", "Ga", "Ga", "As", "As", "Ga", "Rh", "As", "As", "As", "Ga", "Ga", "As", "Ga", "Ga", "Ga", "Ga", "Ga", "Ga", "As", "As", "As", "As", "Ga", "As", "Ga", "As", "Ga", "As", "Ga", "As", "Ga", "As", "Ga", "As", "Ga", "As", "Ga", "As", "Ga", "As", "Ga", "As", "Ga", "As", "Ga", "As", "Ga", "As", "Ga", "As", "Ga", "As", "Ga", "As", "Ga", "As", "Ga", "As", "Ga", "As", "Ga", "As", "Ga", "As", "Ga", "As", "Ga", "As", "Ga", "As", "Ga", "As", "Ga", "As", "Ga", "As", "Ga", "As", "As", "As", "As", "As", "Ga", "Ga", "Ga", "Ga", "Ga", "Ga", "As", "As", "Ga", "Ga", "As", "As", "Ga", "Ga", "Ga", "As", "Ga", "As", "As", "As", "Rh", "Rh", "Rh", "Rh", "Rh", "Rh", "Rh", "Rh", "Rh", "Rh", "Rh", "Rh", "Nb", "Nb", "Nb", "Nb", "Nb", "Nb", "Rh", "Rh", "Rh", "Rh", "Rh", "Rh", "Rh", "Rh", "Rh", "Rh", "Rh", "Rh", "Rh", "Rh", "Rh", "Rh", "Rh", "Rh", "Nb", "Nb", "Nb", "Nb", "Nb", "Nb", "Rh", "Rh", "Rh", "Rh", "Rh", "Rh", "Rh", "Rh", "Rh", "Rh", "Rh", "Rh", "Rh", "Rh", "Rh", "Rh", "Rh", "Rh"], "cartesian_positions_angstrom": [[4.868, 2.304, -15.945], [0.865, 2.342, -15.928], [0.805, 9.826, -15.902], [0.813, 6.09, -15.9], [4.818, 9.816, -15.88], [2.889, 4.168, -15.912], [6.822, 4.188, -15.911], [2.825, 0.412, -15.882], [4.86, 6.12, -15.852], [6.842, 0.401, -15.872], [2.821, 8.014, -15.852], [6.823, 7.997, -15.852], [0.817, 0.417, -14.089], [4.835, 0.426, -14.072], [2.823, 6.04, -14.036], [6.894, 2.315, -14.018], [2.889, 2.314, -13.994], [0.851, 4.178, -13.975], [6.864, 6.033, -13.935], [4.86, 4.131, -13.951], [0.786, 7.984, -13.93], [2.786, 9.9, -13.892], [6.801, 9.876, -13.877], [4.808, 8.009, -13.754], [0.712, 10.088, -12.387], [0.983, 2.091, -12.37], [4.726, 10.09, -12.377], [5.027, 2.146, -12.355], [2.711, 7.918, -12.313], [4.824, 5.991, -12.344], [2.73, 4.269, -12.288], [7.097, 4.238, -12.241], [6.916, 7.849, -12.192], [0.904, 6.011, -11.984], [1.991, 1.388, -10.153], [5.987, 1.393, -10.137], [2.194, 7.132, -10.044], [4.059, 11.237, -10.1], [0.041, 11.266, -10.099], [6.178, 7.27, -9.843], [4.212, 5.757, -9.951], [-0.046, 5.675, -9.813], [2.039, 2.778, -8.079], [5.999, 2.773, -8.059], [1.945, 8.518, -8.006], [5.991, 8.618, -7.888], [4.041, 4.234, -8.06], [3.946, 9.931, -8.03], [7.996, 9.961, -8.025], [0.02, 4.158, -7.973], [0.0, 0.0, -6.015], [6.015, 7.088, -6.015], [0.0, 5.671, -6.015], [6.015, 1.418, -6.015], [4.01, 0.0, -6.015], [2.005, 7.088, -6.015], [4.01, 5.671, -6.015], [2.005, 1.418, -6.015], [2.005, 2.835, -4.01], [0.0, 9.924, -4.01], [2.005, 8.506, -4.01], [0.0, 4.253, -4.01], [6.015, 2.835, -4.01], [4.01, 9.924, -4.01], [6.015, 8.506, -4.01], [4.01, 4.253, -4.01], [4.01, 5.671, -2.005], [2.005, 1.418, -2.005], [4.01, 11.341, -2.005], [2.005, 7.088, -2.005], [8.019, 5.671, -2.005], [6.015, 1.418, -2.005], [8.019, 11.341, -2.005], [6.015, 7.088, -2.005], [6.015, 8.506, 0.0], [4.01, 4.253, 0.0], [6.015, 2.835, 0.0], [4.01, 9.924, 0.0], [2.005, 8.506, 0.0], [0.0, 4.253, 0.0], [2.005, 2.835, 0.0], [0.0, 9.924, 0.0], [0.0, 0.0, 2.005], [6.015, 7.088, 2.005], [0.0, 5.671, 2.005], [6.015, 1.418, 2.005], [4.01, 0.0, 2.005], [2.005, 7.088, 2.005], [4.01, 5.671, 2.005], [2.005, 1.418, 2.005], [2.005, 2.835, 4.01], [0.0, 9.924, 4.01], [2.005, 8.506, 4.01], [0.0, 4.253, 4.01], [6.015, 2.835, 4.01], [4.01, 9.924, 4.01], [6.015, 8.506, 4.01], [4.01, 4.253, 4.01], [4.01, 5.671, 6.015], [2.005, 1.418, 6.015], [4.01, 0.0, 6.015], [2.005, 7.088, 6.015], [0.0, 5.671, 6.015], [6.015, 1.418, 6.015], [0.0, 0.0, 6.015], [6.015, 7.088, 6.015], [8.017, 4.301, 8.016], [4.007, 4.301, 8.015], [4.009, 9.827, 8.033], [-0.001, 9.827, 8.034], [6.01, 2.935, 7.911], [2.001, 2.934, 7.912], [2.005, 8.394, 8.118], [6.014, 8.393, 8.118], [4.004, 11.431, 9.847], [8.013, 11.431, 9.848], [6.009, 1.477, 9.819], [2.0, 1.477, 9.819], [8.018, 5.589, 10.096], [4.01, 5.589, 10.096], [2.005, 7.148, 10.319], [6.015, 7.148, 10.32], [6.0, 2.088, 12.141], [1.99, 2.088, 12.141], [3.981, 7.702, 12.293], [8.004, 4.215, 12.29], [7.996, 7.702, 12.293], [3.994, 4.215, 12.29], [3.992, 11.212, 12.353], [8.002, 11.212, 12.354], [3.992, 2.039, 13.648], [8.002, 2.038, 13.648], [5.996, 3.981, 13.781], [1.987, 3.981, 13.781], [1.985, 11.448, 13.787], [5.995, 11.448, 13.788], [3.99, 9.522, 13.956], [8.0, 9.522, 13.957], [5.994, 7.694, 13.986], [3.99, 5.869, 13.983], [8.0, 5.869, 13.983], [1.984, 7.695, 13.989], [1.983, 2.038, 15.708], [5.992, 2.038, 15.71], [5.992, 9.585, 15.777], [1.983, 9.586, 15.779], [5.993, 5.822, 15.791], [1.982, 5.82, 15.792], [3.99, 11.534, 15.762], [8.0, 11.534, 15.763], [3.991, 3.872, 15.77], [8.0, 3.872, 15.77], [3.989, 7.706, 15.892], [7.998, 7.705, 15.892], [1.985, 11.515, 17.707], [1.985, 7.708, 17.75], [1.987, 3.891, 17.712], [5.995, 11.514, 17.707], [5.995, 7.709, 17.749], [5.997, 3.892, 17.713], [3.988, 9.63, 17.736], [3.99, 5.785, 17.745], [3.99, 2.031, 17.698], [7.998, 9.629, 17.735], [7.999, 5.784, 17.746], [8.0, 2.032, 17.7], [1.978, 9.61, 19.638], [1.99, 5.809, 19.639], [1.981, 2.028, 19.64], [5.99, 9.607, 19.642], [5.99, 5.812, 19.64], [5.992, 2.027, 19.638], [3.984, 11.496, 19.646], [3.989, 7.716, 19.643], [3.99, 3.907, 19.642], [7.994, 11.493, 19.646], [7.997, 7.714, 19.646], [8.002, 3.91, 19.648], [1.974, 11.47, 21.574], [1.983, 7.722, 21.563], [1.998, 3.921, 21.555], [5.986, 11.474, 21.573], [5.997, 7.721, 21.574], [6.002, 3.919, 21.548], [3.983, 9.59, 21.572], [3.992, 5.83, 21.543], [3.987, 2.027, 21.571], [7.993, 9.591, 21.573], [8.005, 5.836, 21.552], [7.999, 2.018, 21.566]]}, "structure_relaxed_in_r2scan": {"lattice_angstrom": [[8.019, 0.0, 0.0], [0.0, 11.341, 0.0], [3.167, 1.631, 39.379]], "species": ["Rh", "Rh", "Rh", "Rh", "Rh", "Nb", "Nb", "Nb", "Rh", "Nb", "Nb", "Nb", "Rh", "Rh", "Rh", "Rh", "Rh", "Rh", "Rh", "Rh", "Rh", "Rh", "Rh", "Rh", "As", "Ga", "As", "Ga", "Ga", "Ga", "As", "As", "Ga", "Rh", "As", "As", "As", "Ga", "Ga", "As", "Ga", "Ga", "Ga", "Ga", "Ga", "Ga", "As", "As", "As", "As", "Ga", "As", "Ga", "As", "Ga", "As", "Ga", "As", "Ga", "As", "Ga", "As", "Ga", "As", "Ga", "As", "Ga", "As", "Ga", "As", "Ga", "As", "Ga", "As", "Ga", "As", "Ga", "As", "Ga", "As", "Ga", "As", "Ga", "As", "Ga", "As", "Ga", "As", "Ga", "As", "Ga", "As", "Ga", "As", "Ga", "As", "Ga", "As", "Ga", "As", "Ga", "As", "Ga", "As", "Ga", "As", "As", "As", "As", "As", "Ga", "Ga", "Ga", "Ga", "Ga", "Ga", "As", "As", "Ga", "Ga", "As", "As", "Ga", "Ga", "Ga", "As", "Ga", "As", "As", "As", "Rh", "Rh", "Rh", "Rh", "Rh", "Rh", "Rh", "Rh", "Rh", "Rh", "Rh", "Rh", "Nb", "Nb", "Nb", "Nb", "Nb", "Nb", "Rh", "Rh", "Rh", "Rh", "Rh", "Rh", "Rh", "Rh", "Rh", "Rh", "Rh", "Rh", "Rh", "Rh", "Rh", "Rh", "Rh", "Rh", "Nb", "Nb", "Nb", "Nb", "Nb", "Nb", "Rh", "Rh", "Rh", "Rh", "Rh", "Rh", "Rh", "Rh", "Rh", "Rh", "Rh", "Rh", "Rh", "Rh", "Rh", "Rh", "Rh", "Rh"], "cartesian_positions_angstrom": [[4.863, 2.285, -15.956], [0.855, 2.323, -15.921], [0.794, 9.805, -15.894], [0.799, 6.097, -15.917], [4.807, 9.804, -15.876], [2.865, 4.16, -15.938], [6.819, 4.177, -15.92], [2.821, 0.394, -15.857], [4.848, 6.098, -15.851], [6.83, 0.384, -15.849], [2.808, 7.998, -15.885], [6.818, 7.985, -15.887], [0.806, 0.39, -14.082], [4.822, 0.406, -14.068], [2.798, 6.034, -14.072], [6.885, 2.288, -14.037], [2.876, 2.282, -14.035], [0.843, 4.187, -14.011], [6.856, 6.048, -13.965], [4.843, 4.129, -14.003], [0.772, 7.957, -13.93], [2.774, 9.881, -13.925], [6.793, 9.863, -13.908], [4.785, 7.995, -13.766], [0.685, 10.096, -12.372], [1.0, 2.063, -12.396], [4.708, 10.091, -12.375], [5.029, 2.118, -12.372], [2.681, 7.894, -12.316], [4.794, 5.955, -12.375], [2.733, 4.248, -12.333], [7.055, 4.229, -12.291], [6.905, 7.828, -12.198], [0.889, 5.937, -11.963], [1.978, 1.388, -10.144], [5.967, 1.392, -10.126], [2.222, 7.139, -10.014], [4.049, 11.215, -10.113], [0.027, 11.261, -10.1], [6.217, 7.298, -9.823], [4.254, 5.766, -9.974], [0.032, 5.754, -9.734], [2.052, 2.782, -8.085], [5.998, 2.776, -8.067], [1.951, 8.53, -8.006], [6.006, 8.642, -7.882], [4.053, 4.248, -8.054], [3.952, 9.935, -8.017], [8.009, 9.978, -8.007], [0.028, 4.157, -7.958], [0.0, 0.0, -6.015], [6.015, 7.088, -6.015], [0.0, 5.671, -6.015], [6.015, 1.418, -6.015], [4.01, 0.0, -6.015], [2.005, 7.088, -6.015], [4.01, 5.671, -6.015], [2.005, 1.418, -6.015], [2.005, 2.835, -4.01], [0.0, 9.924, -4.01], [2.005, 8.506, -4.01], [0.0, 4.253, -4.01], [6.015, 2.835, -4.01], [4.01, 9.924, -4.01], [6.015, 8.506, -4.01], [4.01, 4.253, -4.01], [4.01, 5.671, -2.005], [2.005, 1.418, -2.005], [4.01, 11.341, -2.005], [2.005, 7.088, -2.005], [8.019, 5.671, -2.005], [6.015, 1.418, -2.005], [8.019, 11.341, -2.005], [6.015, 7.088, -2.005], [6.015, 8.506, 0.0], [4.01, 4.253, 0.0], [6.015, 2.835, 0.0], [4.01, 9.924, 0.0], [2.005, 8.506, 0.0], [0.0, 4.253, 0.0], [2.005, 2.835, 0.0], [0.0, 9.924, 0.0], [0.0, 0.0, 2.005], [6.015, 7.088, 2.005], [0.0, 5.671, 2.005], [6.015, 1.418, 2.005], [4.01, 0.0, 2.005], [2.005, 7.088, 2.005], [4.01, 5.671, 2.005], [2.005, 1.418, 2.005], [2.005, 2.835, 4.01], [0.0, 9.924, 4.01], [2.005, 8.506, 4.01], [0.0, 4.253, 4.01], [6.015, 2.835, 4.01], [4.01, 9.924, 4.01], [6.015, 8.506, 4.01], [4.01, 4.253, 4.01], [4.01, 5.671, 6.015], [2.005, 1.418, 6.015], [4.01, 0.0, 6.015], [2.005, 7.088, 6.015], [0.0, 5.671, 6.015], [6.015, 1.418, 6.015], [0.0, 0.0, 6.015], [6.015, 7.088, 6.015], [8.023, 4.303, 8.005], [4.013, 4.304, 8.006], [4.013, 9.836, 8.032], [0.003, 9.837, 8.032], [6.016, 2.937, 7.923], [2.006, 2.937, 7.923], [2.01, 8.397, 8.131], [6.021, 8.397, 8.131], [3.999, 11.43, 9.868], [8.009, 11.432, 9.868], [6.004, 1.477, 9.822], [1.994, 1.477, 9.822], [8.026, 5.564, 10.113], [4.017, 5.565, 10.114], [2.018, 7.122, 10.297], [6.03, 7.121, 10.297], [5.994, 2.09, 12.153], [1.984, 2.09, 12.152], [3.962, 7.699, 12.376], [8.0, 4.223, 12.28], [7.972, 7.7, 12.373], [3.991, 4.225, 12.281], [3.988, 11.2, 12.344], [7.999, 11.2, 12.344], [3.987, 2.041, 13.646], [7.998, 2.04, 13.646], [5.992, 3.988, 13.804], [1.982, 3.988, 13.804], [1.981, 11.444, 13.812], [5.992, 11.446, 13.812], [3.984, 9.542, 13.966], [7.992, 9.541, 13.967], [5.983, 7.693, 13.999], [3.984, 5.847, 13.985], [7.994, 5.848, 13.982], [1.973, 7.694, 13.999], [1.981, 2.033, 15.732], [5.991, 2.035, 15.733], [5.986, 9.59, 15.753], [1.981, 9.591, 15.754], [5.993, 5.811, 15.759], [1.977, 5.812, 15.759], [3.986, 11.534, 15.751], [7.993, 11.534, 15.753], [3.988, 3.868, 15.754], [7.997, 3.868, 15.755], [3.982, 7.703, 15.882], [7.991, 7.702, 15.884], [1.979, 11.507, 17.709], [1.981, 7.702, 17.728], [1.982, 3.897, 17.715], [5.989, 11.505, 17.71], [5.987, 7.703, 17.728], [5.992, 3.899, 17.716], [3.983, 9.629, 17.725], [3.986, 5.78, 17.733], [3.986, 2.031, 17.691], [7.995, 9.628, 17.722], [7.995, 5.78, 17.736], [7.995, 2.031, 17.696], [1.977, 9.604, 19.622], [1.988, 5.804, 19.626], [1.979, 2.028, 19.636], [5.986, 9.605, 19.623], [5.988, 5.808, 19.629], [5.992, 2.025, 19.634], [3.98, 11.497, 19.634], [3.987, 7.712, 19.625], [3.99, 3.902, 19.636], [7.991, 11.487, 19.635], [7.991, 7.714, 19.625], [7.999, 3.906, 19.638], [1.969, 11.468, 21.556], [1.977, 7.716, 21.538], [1.998, 3.924, 21.546], [5.982, 11.472, 21.554], [5.992, 7.718, 21.55], [5.997, 3.915, 21.541], [3.98, 9.592, 21.558], [3.988, 5.828, 21.544], [3.983, 2.022, 21.567], [7.988, 9.588, 21.568], [8.003, 5.835, 21.554], [8.0, 2.013, 21.56]]}}, {"contact_face": "(110)", "contact_strains_percent": [3.7, 3.7], "area_angstrom2": 45.5, "formula": "As26Ga26Nb8Rh32", "electron_barrier_eV": 0.68, "hole_barrier_eV": 0.55, "interface_energy_J_per_m2": 0.4, "k_mesh": [4, 4, 1], "largest_force_eV_per_angstrom": 0.055, "relaxation_settled": true, "thickest_mixed_layer_angstrom": 0.7, "contact_atoms": 40, "contact_atoms_over_3.6_angstrom_from_the_semiconductors": 20, "structure_from_the_learned_potential": {"lattice_angstrom": [[4.01, 5.671, 0.0], [-4.01, 5.671, 0.0], [-0.007, 2.835, 38.742]], "species": ["Rh", "Rh", "Nb", "Nb", "Rh", "Rh", "Rh", "Rh", "Ga", "Ga", "Rh", "Rh", "As", "As", "As", "As", "Ga", "Ga", "Ga", "Ga", "As", "As", "Ga", "As", "Ga", "As", "Ga", "As", "Ga", "As", "Ga", "As", "Ga", "As", "Ga", "As", "Ga", "As", "Ga", "As", "Ga", "As", "Ga", "As", "Ga", "As", "Ga", "As", "Ga", "As", "As", "As", "Ga", "Ga", "Ga", "Ga", "As", "As", "As", "As", "Rh", "Rh", "Ga", "Ga", "Rh", "Rh", "Rh", "Rh", "Nb", "Nb", "Rh", "Rh", "Rh", "Rh", "Rh", "Rh", "Nb", "Nb", "Rh", "Rh", "Rh", "Rh", "Rh", "Rh", "Nb", "Nb", "Rh", "Rh", "Rh", "Rh", "Rh", "Rh"], "cartesian_positions_angstrom": [[-2.003, 5.801, -15.464], [2.007, 5.794, -15.462], [-2.006, 8.665, -15.312], [2.003, 8.665, -15.295], [-0.003, 7.35, -14.05], [0.009, 1.679, -14.05], [-0.004, 10.179, -13.913], [0.004, 4.509, -13.913], [2.006, 6.081, -13.046], [-2.004, 6.027, -13.04], [2.009, 8.515, -12.335], [-2.0, 8.454, -12.32], [-0.012, 9.572, -11.637], [0.019, 3.902, -11.637], [2.008, 7.146, -10.203], [-2.002, 7.126, -10.194], [-0.004, 11.381, -9.92], [0.007, 5.71, -9.921], [2.007, 8.481, -8.063], [-2.002, 8.475, -8.063], [0.005, 4.233, -7.987], [0.0, 9.904, -7.986], [0.0, 0.0, -6.015], [-2.005, 7.088, -6.015], [0.0, 5.671, -6.015], [2.005, 7.088, -6.015], [2.005, 2.835, -4.01], [0.0, 9.924, -4.01], [-2.005, 2.835, -4.01], [0.0, 4.253, -4.01], [-4.01, 5.671, -2.005], [-2.005, 7.088, -2.005], [0.0, 5.671, -2.005], [2.005, 7.088, -2.005], [2.005, 2.835, 0.0], [0.0, 9.924, 0.0], [-2.005, 2.835, 0.0], [0.0, 4.253, 0.0], [0.0, 0.0, 2.005], [-2.005, 7.088, 2.005], [0.0, 5.671, 2.005], [2.005, 7.088, 2.005], [-2.005, 8.506, 4.01], [0.0, 9.924, 4.01], [-2.005, 2.835, 4.01], [0.0, 4.253, 4.01], [0.0, 0.0, 6.015], [-2.005, 7.088, 6.015], [0.0, 5.671, 6.015], [2.005, 7.088, 6.015], [-0.001, 4.233, 7.983], [-0.002, 9.905, 7.986], [2.003, 8.478, 8.063], [-2.006, 8.478, 8.063], [-0.004, 11.383, 9.918], [-0.002, 5.711, 9.916], [2.001, 7.137, 10.205], [-2.006, 7.134, 10.204], [-0.004, 3.906, 11.638], [-0.007, 9.577, 11.638], [1.999, 8.488, 12.336], [-2.011, 8.481, 12.334], [-2.01, 6.047, 13.048], [1.999, 6.054, 13.048], [-0.003, 4.498, 13.918], [-0.004, 10.169, 13.918], [-0.005, 1.673, 14.053], [-0.006, 7.343, 14.053], [1.995, 8.66, 15.306], [-2.014, 8.66, 15.307], [-2.01, 5.793, 15.468], [2.0, 5.792, 15.468], [-0.007, 4.356, 16.69], [-0.007, 10.026, 16.69], [-0.006, 1.538, 16.705], [-0.005, 7.208, 16.705], [1.996, 5.789, 18.054], [-2.014, 5.789, 18.056], [1.999, 8.626, 18.006], [-2.01, 8.626, 18.006], [-0.006, 1.528, 19.368], [-0.006, 7.199, 19.368], [-0.005, 10.035, 19.377], [-0.006, 4.365, 19.377], [-2.014, 8.625, 20.692], [1.996, 8.625, 20.693], [2.0, 5.792, 20.741], [-2.01, 5.792, 20.743], [-0.006, 10.047, 22.04], [-0.008, 4.376, 22.04], [-0.006, 7.193, 22.056], [-0.005, 1.523, 22.056]]}, "structure_relaxed_in_r2scan": {"lattice_angstrom": [[4.01, 5.671, 0.0], [-4.01, 5.671, 0.0], [-0.012, 2.834, 38.725]], "species": ["Rh", "Rh", "Nb", "Nb", "Rh", "Rh", "Rh", "Rh", "Ga", "Ga", "Rh", "Rh", "As", "As", "As", "As", "Ga", "Ga", "Ga", "Ga", "As", "As", "Ga", "As", "Ga", "As", "Ga", "As", "Ga", "As", "Ga", "As", "Ga", "As", "Ga", "As", "Ga", "As", "Ga", "As", "Ga", "As", "Ga", "As", "Ga", "As", "Ga", "As", "Ga", "As", "As", "As", "Ga", "Ga", "Ga", "Ga", "As", "As", "As", "As", "Rh", "Rh", "Ga", "Ga", "Rh", "Rh", "Rh", "Rh", "Nb", "Nb", "Rh", "Rh", "Rh", "Rh", "Rh", "Rh", "Nb", "Nb", "Rh", "Rh", "Rh", "Rh", "Rh", "Rh", "Nb", "Nb", "Rh", "Rh", "Rh", "Rh", "Rh", "Rh"], "cartesian_positions_angstrom": [[-2.003, 5.765, -15.443], [2.007, 5.764, -15.443], [-2.003, 8.655, -15.302], [2.007, 8.656, -15.295], [-0.002, 7.302, -14.028], [0.004, 1.631, -14.028], [-0.001, 10.082, -13.929], [0.005, 4.412, -13.929], [2.006, 6.047, -13.027], [-2.003, 6.014, -13.023], [2.006, 8.507, -12.36], [-2.004, 8.475, -12.351], [-0.008, 9.577, -11.634], [0.01, 3.906, -11.634], [2.006, 7.162, -10.19], [-2.004, 7.15, -10.183], [-0.003, 11.4, -9.935], [0.004, 5.729, -9.935], [2.006, 8.494, -8.062], [-2.004, 8.49, -8.062], [0.002, 4.253, -7.981], [-0.001, 9.924, -7.981], [0.0, 0.0, -6.015], [-2.005, 7.088, -6.015], [0.0, 5.671, -6.015], [2.005, 7.088, -6.015], [2.005, 2.835, -4.01], [0.0, 9.924, -4.01], [-2.005, 2.835, -4.01], [0.0, 4.253, -4.01], [-4.01, 5.671, -2.005], [-2.005, 7.088, -2.005], [0.0, 5.671, -2.005], [2.005, 7.088, -2.005], [2.005, 2.835, 0.0], [0.0, 9.924, 0.0], [-2.005, 2.835, 0.0], [0.0, 4.253, 0.0], [0.0, 0.0, 2.005], [-2.005, 7.088, 2.005], [0.0, 5.671, 2.005], [2.005, 7.088, 2.005], [-2.005, 8.506, 4.01], [0.0, 9.924, 4.01], [-2.005, 2.835, 4.01], [0.0, 4.253, 4.01], [0.0, 0.0, 6.015], [-2.005, 7.088, 6.015], [0.0, 5.671, 6.015], [2.005, 7.088, 6.015], [-0.003, 4.253, 7.982], [-0.004, 9.924, 7.983], [2.001, 8.491, 8.064], [-2.008, 8.491, 8.064], [-0.007, 11.4, 9.938], [-0.006, 5.729, 9.938], [1.998, 7.157, 10.19], [-2.012, 7.155, 10.189], [-0.009, 3.907, 11.639], [-0.011, 9.578, 11.639], [1.995, 8.491, 12.359], [-2.014, 8.488, 12.358], [-2.015, 6.029, 13.031], [1.995, 6.033, 13.031], [-0.009, 4.412, 13.933], [-0.01, 10.083, 13.933], [-0.01, 1.632, 14.034], [-0.01, 7.302, 14.034], [1.995, 8.655, 15.304], [-2.015, 8.654, 15.305], [-2.015, 5.764, 15.449], [1.995, 5.763, 15.448], [-0.009, 4.366, 16.704], [-0.01, 10.036, 16.704], [-0.01, 1.532, 16.694], [-0.009, 7.202, 16.694], [1.995, 5.798, 18.037], [-2.015, 5.798, 18.038], [1.995, 8.624, 17.999], [-2.015, 8.624, 17.999], [-0.009, 1.513, 19.35], [-0.011, 7.183, 19.35], [-0.009, 10.019, 19.381], [-0.01, 4.348, 19.381], [-2.015, 8.634, 20.693], [1.995, 8.634, 20.694], [1.995, 5.789, 20.731], [-2.015, 5.789, 20.733], [-0.01, 10.038, 22.038], [-0.01, 4.368, 22.038], [-0.01, 7.201, 22.027], [-0.011, 1.531, 22.027]]}}, {"contact_face": "(100)", "contact_strains_percent": [3.7, -2.2], "area_angstrom2": 91.0, "formula": "As52Ga54Nb18Rh67", "electron_barrier_eV": 0.64, "hole_barrier_eV": 0.59, "interface_energy_J_per_m2": 0.59, "k_mesh": [6, 2, 1], "largest_force_eV_per_angstrom": 0.101, "relaxation_settled": true, "thickest_mixed_layer_angstrom": 0.6, "contact_atoms": 85, "contact_atoms_over_3.6_angstrom_from_the_semiconductors": 46, "structure_from_the_learned_potential": {"lattice_angstrom": [[0.0, 5.671, 0.0], [-16.039, 0.0, 0.0], [1.998, 2.708, 39.455]], "species": ["Rh", "Rh", "Nb", "Rh", "Rh", "Rh", "Rh", "Nb", "Nb", "Nb", "Nb", "Nb", "Rh", "Rh", "Rh", "Rh", "Rh", "Rh", "Rh", "Rh", "Rh", "Rh", "Rh", "Rh", "As", "As", "Ga", "As", "As", "Ga", "Ga", "Ga", "Ga", "As", "As", "As", "Ga", "As", "Ga", "Ga", "Ga", "Ga", "Ga", "Ga", "Ga", "As", "As", "As", "As", "Ga", "As", "Ga", "As", "Ga", "As", "Ga", "As", "Ga", "As", "Ga", "As", "Ga", "As", "Ga", "As", "Ga", "As", "Ga", "As", "Ga", "As", "Ga", "As", "Ga", "As", "Ga", "As", "Ga", "As", "Ga", "As", "Ga", "As", "Ga", "As", "Ga", "As", "Ga", "As", "Ga", "As", "Ga", "As", "Ga", "As", "Ga", "As", "Ga", "As", "Ga", "As", "Ga", "As", "Ga", "As", "As", "As", "As", "As", "Ga", "Ga", "Ga", "Ga", "Ga", "Ga", "Ga", "As", "Ga", "As", "As", "As", "Rh", "As", "Ga", "As", "Ga", "Ga", "Ga", "Ga", "As", "As", "Rh", "Rh", "Rh", "Rh", "Rh", "Rh", "Rh", "Rh", "Rh", "Rh", "Rh", "Rh", "Nb", "Nb", "Nb", "Nb", "Nb", "Rh", "Rh", "Rh", "Rh", "Nb", "Rh", "Rh", "Rh", "Rh", "Rh", "Rh", "Rh", "Rh", "Rh", "Rh", "Rh", "Rh", "Rh", "Rh", "Nb", "Nb", "Nb", "Nb", "Nb", "Nb", "Rh", "Rh", "Rh", "Rh", "Rh", "Rh", "Rh", "Rh", "Rh", "Rh", "Rh", "Rh", "Rh", "Rh", "Rh", "Rh", "Rh", "Rh"], "cartesian_positions_angstrom": [[-15.713, 4.83, -15.937], [-2.361, 2.025, -15.937], [-7.696, 4.833, -15.921], [-5.03, 4.827, -15.864], [-13.053, 1.993, -15.866], [-7.674, 1.979, -15.851], [-10.384, 4.806, -15.826], [-10.39, 1.992, -15.858], [-2.353, 4.844, -15.877], [-4.998, 2.016, -15.847], [-15.728, 2.011, -15.857], [-13.06, 4.824, -15.828], [-1.024, 0.601, -14.065], [-1.026, 3.429, -14.035], [-14.415, 0.55, -13.971], [-3.659, 0.622, -13.971], [-9.005, 0.554, -13.934], [-8.994, 3.381, -13.926], [-6.368, 3.438, -13.914], [-14.42, 3.447, -13.948], [-3.663, 3.396, -13.927], [-6.355, 0.543, -13.896], [-11.722, 0.575, -13.882], [-11.727, 3.361, -13.861], [-15.916, 4.855, -12.468], [-10.406, 4.779, -12.391], [-2.197, 2.039, -12.377], [-4.704, 4.855, -12.378], [-7.669, 4.829, -12.364], [-5.166, 2.034, -12.323], [-13.283, 1.999, -12.317], [-10.247, 1.991, -12.292], [-13.12, 4.793, -12.212], [-2.041, 1.323, -10.054], [-5.976, 1.543, -10.014], [-13.992, 1.502, -9.989], [-15.978, 5.705, -10.075], [-10.108, 1.336, -9.953], [-7.982, 5.751, -10.009], [-12.156, 5.534, -9.984], [-4.116, 5.652, -9.933], [-1.979, 2.799, -8.053], [-10.019, 2.837, -8.019], [-14.04, 2.871, -7.982], [-6.007, 2.871, -7.971], [-0.002, 4.264, -8.069], [-8.007, 4.264, -8.048], [-3.988, 4.204, -8.002], [-12.025, 4.214, -7.973], [-12.029, 0.0, -6.015], [-14.034, 1.418, -6.015], [-8.019, 0.0, -6.015], [-10.024, 1.418, -6.015], [-4.01, 0.0, -6.015], [-6.015, 1.418, -6.015], [0.0, 0.0, -6.015], [-2.005, 1.418, -6.015], [-10.024, 2.835, -4.01], [-12.029, 4.253, -4.01], [-6.015, 2.835, -4.01], [-8.019, 4.253, -4.01], [-2.005, 2.835, -4.01], [-4.01, 4.253, -4.01], [-14.034, 2.835, -4.01], [0.0, 4.253, -4.01], [-8.019, 0.0, -2.005], [-10.024, 1.418, -2.005], [-4.01, 0.0, -2.005], [-6.015, 1.418, -2.005], [0.0, 0.0, -2.005], [-2.005, 1.418, -2.005], [-12.029, 0.0, -2.005], [-14.034, 1.418, -2.005], [-6.015, 2.835, 0.0], [-8.019, 4.253, 0.0], [-2.005, 2.835, 0.0], [-4.01, 4.253, 0.0], [-14.034, 2.835, 0.0], [0.0, 4.253, 0.0], [-10.024, 2.835, 0.0], [-12.029, 4.253, 0.0], [-4.01, 0.0, 2.005], [-6.015, 1.418, 2.005], [0.0, 0.0, 2.005], [-2.005, 1.418, 2.005], [-12.029, 0.0, 2.005], [-14.034, 1.418, 2.005], [-8.019, 0.0, 2.005], [-10.024, 1.418, 2.005], [-2.005, 2.835, 4.01], [-4.01, 4.253, 4.01], [-14.034, 2.835, 4.01], [0.0, 4.253, 4.01], [-10.024, 2.835, 4.01], [-12.029, 4.253, 4.01], [-6.015, 2.835, 4.01], [-8.019, 4.253, 4.01], [0.0, 0.0, 6.015], [-2.005, 1.418, 6.015], [-12.029, 0.0, 6.015], [-14.034, 1.418, 6.015], [-8.019, 0.0, 6.015], [-10.024, 1.418, 6.015], [-4.01, 0.0, 6.015], [-6.015, 1.418, 6.015], [-4.009, 4.204, 7.964], [-12.044, 4.22, 8.01], [-8.018, 4.278, 8.058], [-16.042, 4.254, 8.063], [-10.015, 2.9, 7.954], [-1.998, 2.852, 7.991], [-6.019, 2.84, 8.014], [-14.06, 2.805, 8.05], [-11.948, 5.644, 9.969], [-3.859, 5.487, 9.991], [-8.024, 5.73, 10.053], [-5.908, 1.32, 9.943], [-0.064, 5.668, 10.083], [-2.039, 1.47, 9.996], [-10.05, 1.573, 10.009], [-14.016, 1.312, 10.042], [-8.448, 1.928, 11.944], [-8.485, 4.391, 12.191], [-2.959, 4.692, 12.207], [-11.429, 4.767, 12.327], [-5.792, 1.905, 12.296], [-2.784, 1.902, 12.325], [-10.976, 1.94, 12.377], [-13.882, 1.95, 12.387], [-5.69, 4.689, 12.394], [-0.156, 4.763, 12.47], [-9.7, 5.934, 13.782], [-4.352, 3.265, 13.86], [-4.355, 0.47, 13.875], [-12.394, 3.3, 13.923], [-7.08, 0.419, 13.915], [-1.653, 3.344, 13.959], [-12.417, 0.5, 13.969], [-1.661, 0.446, 13.979], [-7.089, 3.277, 13.961], [-15.047, 3.329, 14.046], [-15.048, 0.498, 14.071], [-9.696, 3.214, 14.099], [-11.071, 1.817, 15.863], [-0.345, 1.898, 15.865], [-3.018, 4.719, 15.84], [-5.696, 1.818, 15.845], [-13.717, 4.73, 15.891], [-5.69, 4.683, 15.836], [-11.038, 4.699, 15.883], [-3.024, 1.885, 15.872], [-8.385, 1.79, 15.892], [-8.372, 4.724, 15.923], [-13.701, 1.915, 15.939], [-0.359, 4.723, 15.949], [-9.705, 3.274, 17.811], [-7.028, 0.432, 17.807], [-15.056, 3.308, 17.841], [-12.372, 0.457, 17.834], [-4.374, 3.286, 17.791], [-1.704, 0.464, 17.821], [-12.365, 3.295, 17.831], [-9.707, 0.434, 17.832], [-1.705, 3.304, 17.821], [-15.056, 0.473, 17.836], [-7.031, 3.26, 17.789], [-4.372, 0.453, 17.794], [-11.038, 1.877, 19.748], [-8.374, 4.68, 19.729], [-0.362, 1.888, 19.731], [-13.714, 4.714, 19.733], [-5.698, 1.869, 19.736], [-3.036, 4.707, 19.713], [-11.03, 4.698, 19.747], [-8.363, 1.855, 19.736], [-0.366, 4.718, 19.733], [-13.712, 1.88, 19.733], [-5.707, 4.691, 19.738], [-3.044, 1.873, 19.722], [-9.701, 3.278, 21.676], [-7.038, 0.438, 21.675], [-15.058, 3.298, 21.626], [-12.37, 0.458, 21.639], [-4.366, 3.282, 21.657], [-1.709, 0.464, 21.633], [-12.372, 3.285, 21.645], [-9.699, 0.44, 21.67], [-1.708, 3.296, 21.641], [-15.057, 0.466, 21.62], [-7.04, 3.278, 21.681], [-4.368, 0.45, 21.656]]}, "structure_relaxed_in_r2scan": {"lattice_angstrom": [[0.0, 5.671, 0.0], [-16.039, 0.0, 0.0], [1.998, 2.72, 39.417]], "species": ["Rh", "Rh", "Nb", "Rh", "Rh", "Rh", "Rh", "Nb", "Nb", "Nb", "Nb", "Nb", "Rh", "Rh", "Rh", "Rh", "Rh", "Rh", "Rh", "Rh", "Rh", "Rh", "Rh", "Rh", "As", "As", "Ga", "As", "As", "Ga", "Ga", "Ga", "Ga", "As", "As", "As", "Ga", "As", "Ga", "Ga", "Ga", "Ga", "Ga", "Ga", "Ga", "As", "As", "As", "As", "Ga", "As", "Ga", "As", "Ga", "As", "Ga", "As", "Ga", "As", "Ga", "As", "Ga", "As", "Ga", "As", "Ga", "As", "Ga", "As", "Ga", "As", "Ga", "As", "Ga", "As", "Ga", "As", "Ga", "As", "Ga", "As", "Ga", "As", "Ga", "As", "Ga", "As", "Ga", "As", "Ga", "As", "Ga", "As", "Ga", "As", "Ga", "As", "Ga", "As", "Ga", "As", "Ga", "As", "Ga", "As", "As", "As", "As", "As", "Ga", "Ga", "Ga", "Ga", "Ga", "Ga", "Ga", "As", "Ga", "As", "As", "As", "Rh", "As", "Ga", "As", "Ga", "Ga", "Ga", "Ga", "As", "As", "Rh", "Rh", "Rh", "Rh", "Rh", "Rh", "Rh", "Rh", "Rh", "Rh", "Rh", "Rh", "Nb", "Nb", "Nb", "Nb", "Nb", "Rh", "Rh", "Rh", "Rh", "Nb", "Rh", "Rh", "Rh", "Rh", "Rh", "Rh", "Rh", "Rh", "Rh", "Rh", "Rh", "Rh", "Rh", "Rh", "Nb", "Nb", "Nb", "Nb", "Nb", "Nb", "Rh", "Rh", "Rh", "Rh", "Rh", "Rh", "Rh", "Rh", "Rh", "Rh", "Rh", "Rh", "Rh", "Rh", "Rh", "Rh", "Rh", "Rh"], "cartesian_positions_angstrom": [[-15.717, 4.821, -15.926], [-2.36, 2.014, -15.9], [-7.688, 4.81, -15.909], [-5.028, 4.82, -15.859], [-13.062, 1.98, -15.838], [-7.664, 1.968, -15.829], [-10.371, 4.801, -15.838], [-10.366, 1.973, -15.841], [-2.338, 4.83, -15.846], [-5.01, 1.997, -15.832], [-15.735, 2.001, -15.793], [-13.068, 4.811, -15.82], [-1.018, 0.576, -14.05], [-1.024, 3.431, -14.017], [-14.411, 0.528, -13.97], [-3.658, 0.603, -13.987], [-9.018, 0.51, -13.971], [-9.014, 3.396, -13.959], [-6.35, 3.47, -13.929], [-14.416, 3.453, -13.949], [-3.668, 3.393, -13.939], [-6.332, 0.514, -13.904], [-11.713, 0.546, -13.916], [-11.714, 3.36, -13.908], [-15.909, 4.846, -12.441], [-10.394, 4.753, -12.398], [-2.198, 2.012, -12.398], [-4.664, 4.851, -12.347], [-7.665, 4.839, -12.35], [-5.235, 2.037, -12.316], [-13.291, 1.986, -12.353], [-10.228, 1.967, -12.31], [-13.093, 4.765, -12.182], [-2.05, 1.336, -10.049], [-5.984, 1.538, -9.995], [-14.004, 1.553, -9.989], [-15.974, 5.736, -10.075], [-10.129, 1.314, -9.957], [-7.988, 5.734, -10.014], [-12.226, 5.518, -9.966], [-4.116, 5.663, -9.907], [-1.975, 2.808, -8.056], [-10.021, 2.831, -8.039], [-14.044, 2.888, -7.973], [-6.015, 2.88, -7.972], [-0.004, 4.284, -8.063], [-8.017, 4.268, -8.038], [-3.99, 4.205, -7.989], [-12.026, 4.22, -7.946], [-12.029, 0.0, -6.015], [-14.034, 1.418, -6.015], [-8.019, 0.0, -6.015], [-10.024, 1.418, -6.015], [-4.01, 0.0, -6.015], [-6.015, 1.418, -6.015], [0.0, 0.0, -6.015], [-2.005, 1.418, -6.015], [-10.024, 2.835, -4.01], [-12.029, 4.253, -4.01], [-6.015, 2.835, -4.01], [-8.019, 4.253, -4.01], [-2.005, 2.835, -4.01], [-4.01, 4.253, -4.01], [-14.034, 2.835, -4.01], [0.0, 4.253, -4.01], [-8.019, 0.0, -2.005], [-10.024, 1.418, -2.005], [-4.01, 0.0, -2.005], [-6.015, 1.418, -2.005], [0.0, 0.0, -2.005], [-2.005, 1.418, -2.005], [-12.029, 0.0, -2.005], [-14.034, 1.418, -2.005], [-6.015, 2.835, 0.0], [-8.019, 4.253, 0.0], [-2.005, 2.835, 0.0], [-4.01, 4.253, 0.0], [-14.034, 2.835, 0.0], [0.0, 4.253, 0.0], [-10.024, 2.835, 0.0], [-12.029, 4.253, 0.0], [-4.01, 0.0, 2.005], [-6.015, 1.418, 2.005], [0.0, 0.0, 2.005], [-2.005, 1.418, 2.005], [-12.029, 0.0, 2.005], [-14.034, 1.418, 2.005], [-8.019, 0.0, 2.005], [-10.024, 1.418, 2.005], [-2.005, 2.835, 4.01], [-4.01, 4.253, 4.01], [-14.034, 2.835, 4.01], [0.0, 4.253, 4.01], [-10.024, 2.835, 4.01], [-12.029, 4.253, 4.01], [-6.015, 2.835, 4.01], [-8.019, 4.253, 4.01], [0.0, 0.0, 6.015], [-2.005, 1.418, 6.015], [-12.029, 0.0, 6.015], [-14.034, 1.418, 6.015], [-8.019, 0.0, 6.015], [-10.024, 1.418, 6.015], [-4.01, 0.0, 6.015], [-6.015, 1.418, 6.015], [-4.021, 4.215, 7.952], [-12.049, 4.214, 7.995], [-8.017, 4.26, 8.016], [-16.05, 4.273, 8.066], [-10.018, 2.89, 7.965], [-2.006, 2.864, 7.991], [-6.022, 2.826, 8.036], [-14.072, 2.809, 8.058], [-11.967, 5.645, 9.945], [-3.81, 5.45, 10.012], [-8.05, 5.682, 10.008], [-5.951, 1.31, 9.971], [-0.084, 5.694, 10.098], [-2.061, 1.516, 10.009], [-10.045, 1.528, 9.993], [-14.021, 1.329, 10.049], [-8.414, 2.019, 11.886], [-8.42, 4.467, 12.198], [-2.961, 4.677, 12.217], [-11.491, 4.792, 12.298], [-5.785, 1.877, 12.35], [-2.758, 1.897, 12.385], [-10.942, 1.958, 12.39], [-13.9, 1.928, 12.42], [-5.675, 4.665, 12.411], [-0.15, 4.762, 12.463], [-9.706, 5.917, 13.71], [-4.363, 3.264, 13.91], [-4.366, 0.441, 13.924], [-12.374, 3.312, 13.92], [-7.093, 0.38, 13.937], [-1.648, 3.361, 13.977], [-12.409, 0.502, 13.99], [-1.657, 0.432, 13.999], [-7.082, 3.269, 14.008], [-15.038, 3.342, 14.047], [-15.045, 0.48, 14.079], [-9.673, 3.218, 14.112], [-11.056, 1.837, 15.878], [-0.333, 1.901, 15.82], [-3.002, 4.706, 15.854], [-5.703, 1.828, 15.863], [-13.724, 4.73, 15.884], [-5.706, 4.688, 15.86], [-11.02, 4.696, 15.877], [-3.014, 1.884, 15.857], [-8.389, 1.781, 15.894], [-8.377, 4.71, 15.969], [-13.69, 1.923, 15.912], [-0.35, 4.721, 15.951], [-9.704, 3.263, 17.807], [-7.031, 0.43, 17.807], [-15.044, 3.304, 17.837], [-12.368, 0.465, 17.829], [-4.372, 3.274, 17.783], [-1.695, 0.468, 17.812], [-12.359, 3.285, 17.822], [-9.707, 0.43, 17.829], [-1.698, 3.296, 17.815], [-15.048, 0.483, 17.825], [-7.036, 3.249, 17.788], [-4.365, 0.457, 17.793], [-11.044, 1.872, 19.757], [-8.371, 4.676, 19.726], [-0.355, 1.885, 19.729], [-13.714, 4.718, 19.714], [-5.691, 1.865, 19.73], [-3.026, 4.709, 19.694], [-11.032, 4.696, 19.727], [-8.365, 1.856, 19.734], [-0.36, 4.722, 19.713], [-13.71, 1.883, 19.728], [-5.7, 4.689, 19.71], [-3.037, 1.876, 19.716], [-9.703, 3.277, 21.659], [-7.032, 0.426, 21.656], [-15.057, 3.31, 21.611], [-12.37, 0.449, 21.626], [-4.36, 3.283, 21.634], [-1.702, 0.457, 21.617], [-12.375, 3.294, 21.63], [-9.698, 0.432, 21.657], [-1.699, 3.303, 21.619], [-15.058, 0.459, 21.603], [-7.028, 3.28, 21.66], [-4.364, 0.445, 21.63]]}}, {"contact_face": "(110)", "contact_strains_percent": [3.7, 3.7], "area_angstrom2": 68.2, "formula": "As42Ga43Nb15Rh53", "electron_barrier_eV": 0.66, "hole_barrier_eV": 0.57, "interface_energy_J_per_m2": 0.79, "rough_electron_barriers_at_the_semiconductors_upper_and_lower_faces_from_the_field_in_its_middle_eV": [0.86, 0.45], "k_mesh": [4, 4, 1], "largest_force_eV_per_angstrom": 0.054, "relaxation_settled": true, "thickest_mixed_layer_angstrom": 2.1, "contact_atoms": 68, "contact_atoms_over_3.6_angstrom_from_the_semiconductors": 40, "structure_from_the_learned_potential": {"lattice_angstrom": [[4.01, 5.671, 0.0], [-8.019, 5.671, 0.0], [1.817, -3.783, 42.915]], "species": ["Rh", "Rh", "Rh", "Rh", "Rh", "Rh", "Nb", "Nb", "Rh", "Rh", "Nb", "Rh", "Ga", "Rh", "Rh", "Rh", "Rh", "Rh", "As", "Ga", "As", "Rh", "Rh", "As", "Rh", "Ga", "As", "As", "Ga", "Ga", "Ga", "As", "As", "As", "As", "Ga", "Ga", "Ga", "Ga", "Ga", "Ga", "As", "As", "As", "Ga", "As", "Ga", "As", "Ga", "As", "Ga", "As", "Ga", "As", "Ga", "As", "Ga", "As", "Ga", "As", "Ga", "As", "Ga", "As", "Ga", "As", "Ga", "As", "Ga", "As", "Ga", "As", "Ga", "As", "Ga", "As", "Ga", "As", "Ga", "As", "Ga", "As", "Ga", "As", "Ga", "As", "As", "As", "As", "Ga", "Ga", "Ga", "Ga", "Ga", "As", "Ga", "As", "As", "As", "Ga", "As", "As", "Ga", "Ga", "Ga", "Rh", "Rh", "Rh", "Rh", "Rh", "Rh", "Rh", "Nb", "Nb", "Rh", "Rh", "Nb", "Rh", "Rh", "Rh", "Rh", "Rh", "Rh", "Nb", "Nb", "Nb", "Rh", "Rh", "Rh", "Rh", "Rh", "Rh", "Rh", "Rh", "Rh", "Nb", "Nb", "Nb", "Rh", "Rh", "Rh", "Rh", "Rh", "Rh", "Rh", "Rh", "Rh", "Nb", "Nb", "Nb", "Rh", "Rh", "Rh"], "cartesian_positions_angstrom": [[-3.777, 4.241, -18.491], [-2.408, 8.976, -18.433], [-5.085, 8.05, -18.421], [0.294, 1.402, -18.413], [1.606, 6.104, -18.411], [-1.093, 5.176, -18.378], [-5.772, 5.789, -17.146], [-0.458, 7.388, -17.124], [-1.755, 2.78, -17.142], [-4.364, 10.391, -17.107], [0.975, 3.818, -17.026], [-3.108, 6.656, -17.017], [-3.622, 4.19, -16.071], [-2.108, 9.045, -15.792], [-4.997, 8.088, -15.737], [0.286, 1.274, -15.684], [1.573, 6.214, -15.7], [-1.231, 5.193, -15.614], [-1.363, 2.805, -14.745], [-4.632, 10.418, -14.593], [-2.223, 7.128, -14.354], [0.925, 3.693, -14.385], [-4.172, 5.729, -14.316], [-6.155, 6.983, -13.922], [0.386, 8.38, -13.935], [0.211, 5.97, -13.651], [-4.024, 9.904, -12.171], [-4.176, 4.502, -12.216], [-1.999, 8.512, -12.127], [-6.022, 8.538, -11.909], [-2.194, 2.955, -11.912], [-0.064, 4.23, -11.873], [-1.976, 7.118, -10.081], [2.022, 7.093, -10.027], [-6.022, 7.041, -9.998], [-4.005, 11.29, -10.114], [-3.97, 5.695, -10.019], [0.019, 5.722, -9.926], [-2.021, 8.507, -8.035], [-6.008, 8.496, -8.008], [-1.995, 2.832, -8.007], [-4.021, 9.93, -8.052], [-4.004, 4.242, -8.04], [0.006, 4.242, -7.993], [-4.01, 5.671, -6.015], [-2.005, 7.088, -6.015], [0.0, 0.0, -6.015], [-6.015, 7.088, -6.015], [0.0, 5.671, -6.015], [-2.005, 1.418, -6.015], [-2.005, 8.506, -4.01], [-4.01, 4.253, -4.01], [2.005, 2.835, -4.01], [-4.01, 9.924, -4.01], [-2.005, 2.835, -4.01], [0.0, 4.253, -4.01], [-4.01, 5.671, -2.005], [-2.005, 7.088, -2.005], [0.0, 0.0, -2.005], [-6.015, 7.088, -2.005], [0.0, 5.671, -2.005], [-2.005, 1.418, -2.005], [-2.005, 8.506, 0.0], [-4.01, 4.253, 0.0], [2.005, 2.835, 0.0], [-4.01, 9.924, 0.0], [-2.005, 2.835, 0.0], [0.0, 4.253, 0.0], [-4.01, 5.671, 2.005], [-2.005, 7.088, 2.005], [0.0, 0.0, 2.005], [-6.015, 7.088, 2.005], [0.0, 5.671, 2.005], [-2.005, 1.418, 2.005], [-2.005, 8.506, 4.01], [-4.01, 4.253, 4.01], [2.005, 2.835, 4.01], [-4.01, 9.924, 4.01], [-2.005, 2.835, 4.01], [0.0, 4.253, 4.01], [-4.01, 5.671, 6.015], [-2.005, 7.088, 6.015], [0.0, 0.0, 6.015], [-6.015, 7.088, 6.015], [0.0, 5.671, 6.015], [-2.005, 1.418, 6.015], [-4.043, 4.171, 7.963], [0.037, 4.308, 8.022], [-4.019, 9.915, 8.06], [-6.02, 8.536, 7.963], [-1.957, 2.874, 8.023], [-2.053, 8.436, 8.1], [-4.058, 5.577, 9.93], [0.098, 5.858, 9.924], [-6.045, 7.061, 9.901], [-4.064, 11.354, 10.062], [-1.914, 1.63, 10.132], [-2.056, 6.973, 10.157], [-4.36, 3.713, 11.728], [-6.273, 8.279, 12.01], [0.714, 4.812, 12.063], [-4.038, 10.4, 12.497], [-4.861, 5.975, 12.668], [-1.854, 2.507, 12.609], [-2.082, 7.093, 12.738], [-1.994, 9.46, 13.606], [-4.463, 8.173, 13.718], [2.145, 5.937, 13.722], [-3.203, 4.259, 13.795], [-7.114, 6.78, 13.786], [-0.705, 5.244, 13.842], [-1.211, 2.783, 15.082], [0.062, 7.587, 15.071], [1.379, 3.69, 15.11], [-2.641, 6.609, 15.196], [-4.005, 10.362, 15.276], [-5.244, 5.701, 15.354], [-1.908, 8.962, 16.408], [2.017, 6.148, 16.423], [-3.237, 4.22, 16.475], [-4.615, 8.022, 16.475], [0.72, 1.416, 16.486], [-0.594, 5.171, 16.477], [-1.269, 2.814, 17.771], [-2.588, 6.608, 17.794], [-3.952, 10.387, 17.823], [1.404, 3.78, 17.77], [0.066, 7.55, 17.746], [-5.268, 5.648, 17.871], [2.071, 6.134, 19.117], [-3.264, 4.222, 19.157], [-4.614, 8.025, 19.156], [0.743, 1.416, 19.161], [-0.59, 5.186, 19.146], [-1.93, 8.95, 19.13], [0.062, 7.55, 20.454], [-5.278, 5.656, 20.529], [1.403, 3.77, 20.47], [-1.264, 2.823, 20.483], [-2.602, 6.598, 20.482], [-3.938, 10.384, 20.487], [-0.59, 5.181, 21.813], [-1.932, 8.963, 21.811], [0.732, 1.404, 21.837], [2.068, 6.125, 21.778], [-3.267, 4.239, 21.823], [-4.608, 8.019, 21.827], [-2.589, 6.604, 23.159], [-3.946, 10.38, 23.104], [-1.264, 2.839, 23.206], [0.08, 7.554, 23.144], [-5.293, 5.654, 23.166], [1.418, 3.761, 23.166]]}, "structure_relaxed_in_r2scan": {"lattice_angstrom": [[4.01, 5.671, 0.0], [-8.019, 5.671, 0.0], [1.846, -3.794, 42.915]], "species": ["Rh", "Rh", "Rh", "Rh", "Rh", "Rh", "Nb", "Nb", "Rh", "Rh", "Nb", "Rh", "Ga", "Rh", "Rh", "Rh", "Rh", "Rh", "As", "Ga", "As", "Rh", "Rh", "As", "Rh", "Ga", "As", "As", "Ga", "Ga", "Ga", "As", "As", "As", "As", "Ga", "Ga", "Ga", "Ga", "Ga", "Ga", "As", "As", "As", "Ga", "As", "Ga", "As", "Ga", "As", "Ga", "As", "Ga", "As", "Ga", "As", "Ga", "As", "Ga", "As", "Ga", "As", "Ga", "As", "Ga", "As", "Ga", "As", "Ga", "As", "Ga", "As", "Ga", "As", "Ga", "As", "Ga", "As", "Ga", "As", "Ga", "As", "Ga", "As", "Ga", "As", "As", "As", "As", "Ga", "Ga", "Ga", "Ga", "Ga", "As", "Ga", "As", "As", "As", "Ga", "As", "As", "Ga", "Ga", "Ga", "Rh", "Rh", "Rh", "Rh", "Rh", "Rh", "Rh", "Nb", "Nb", "Rh", "Rh", "Nb", "Rh", "Rh", "Rh", "Rh", "Rh", "Rh", "Nb", "Nb", "Nb", "Rh", "Rh", "Rh", "Rh", "Rh", "Rh", "Rh", "Rh", "Rh", "Nb", "Nb", "Nb", "Rh", "Rh", "Rh", "Rh", "Rh", "Rh", "Rh", "Rh", "Rh", "Nb", "Nb", "Nb", "Rh", "Rh", "Rh"], "cartesian_positions_angstrom": [[-3.768, 4.268, -18.486], [-2.428, 9.016, -18.438], [-5.11, 8.064, -18.426], [0.284, 1.402, -18.418], [1.578, 6.145, -18.417], [-1.106, 5.195, -18.372], [-5.798, 5.756, -17.156], [-0.488, 7.417, -17.105], [-1.774, 2.797, -17.171], [-4.38, 10.432, -17.114], [0.974, 3.827, -17.058], [-3.116, 6.677, -17.053], [-3.649, 4.221, -16.056], [-2.216, 9.024, -15.784], [-5.009, 8.12, -15.764], [0.281, 1.297, -15.692], [1.567, 6.218, -15.706], [-1.254, 5.21, -15.605], [-1.329, 2.842, -14.808], [-4.628, 10.408, -14.583], [-2.158, 7.191, -14.254], [0.941, 3.698, -14.336], [-4.094, 5.77, -14.283], [-6.116, 6.94, -13.972], [0.466, 8.378, -13.956], [0.204, 5.981, -13.66], [-4.035, 9.913, -12.14], [-4.17, 4.48, -12.21], [-2.014, 8.517, -12.061], [-6.032, 8.536, -11.938], [-2.198, 2.965, -11.9], [-0.072, 4.231, -11.884], [-1.98, 7.107, -10.036], [2.031, 7.087, -10.018], [-6.018, 7.044, -10.008], [-4.0, 11.287, -10.092], [-3.97, 5.679, -10.026], [0.028, 5.716, -9.927], [-2.015, 8.511, -8.018], [-6.006, 8.492, -8.016], [-1.999, 2.829, -8.009], [-4.016, 9.93, -8.039], [-4.005, 4.246, -8.034], [0.009, 4.24, -7.993], [-4.01, 5.671, -6.015], [-2.005, 7.088, -6.015], [0.0, 0.0, -6.015], [-6.015, 7.088, -6.015], [0.0, 5.671, -6.015], [-2.005, 1.418, -6.015], [-2.005, 8.506, -4.01], [-4.01, 4.253, -4.01], [2.005, 2.835, -4.01], [-4.01, 9.924, -4.01], [-2.005, 2.835, -4.01], [0.0, 4.253, -4.01], [-4.01, 5.671, -2.005], [-2.005, 7.088, -2.005], [0.0, 0.0, -2.005], [-6.015, 7.088, -2.005], [0.0, 5.671, -2.005], [-2.005, 1.418, -2.005], [-2.005, 8.506, 0.0], [-4.01, 4.253, 0.0], [2.005, 2.835, 0.0], [-4.01, 9.924, 0.0], [-2.005, 2.835, 0.0], [0.0, 4.253, 0.0], [-4.01, 5.671, 2.005], [-2.005, 7.088, 2.005], [0.0, 0.0, 2.005], [-6.015, 7.088, 2.005], [0.0, 5.671, 2.005], [-2.005, 1.418, 2.005], [-2.005, 8.506, 4.01], [-4.01, 4.253, 4.01], [2.005, 2.835, 4.01], [-4.01, 9.924, 4.01], [-2.005, 2.835, 4.01], [0.0, 4.253, 4.01], [-4.01, 5.671, 6.015], [-2.005, 7.088, 6.015], [0.0, 0.0, 6.015], [-6.015, 7.088, 6.015], [0.0, 5.671, 6.015], [-2.005, 1.418, 6.015], [-4.051, 4.176, 7.958], [0.026, 4.304, 8.016], [-4.021, 9.913, 8.047], [-6.03, 8.54, 7.959], [-1.971, 2.874, 8.019], [-2.055, 8.427, 8.101], [-4.08, 5.576, 9.932], [0.077, 5.827, 9.939], [-6.068, 7.051, 9.883], [-4.081, 11.316, 10.074], [-1.932, 1.608, 10.108], [-2.071, 6.965, 10.137], [-4.39, 3.717, 11.695], [-6.26, 8.258, 12.003], [0.708, 4.767, 12.072], [-4.054, 10.403, 12.471], [-4.844, 5.991, 12.653], [-1.956, 2.459, 12.58], [-2.123, 7.104, 12.719], [-1.994, 9.49, 13.596], [-4.446, 8.174, 13.721], [2.146, 5.936, 13.715], [-3.191, 4.305, 13.75], [-7.097, 6.753, 13.782], [-0.707, 5.276, 13.852], [-1.189, 2.801, 15.056], [0.1, 7.571, 15.079], [1.384, 3.7, 15.135], [-2.619, 6.644, 15.204], [-4.0, 10.365, 15.277], [-5.209, 5.719, 15.342], [-1.896, 8.98, 16.396], [2.026, 6.165, 16.411], [-3.225, 4.224, 16.445], [-4.614, 8.035, 16.471], [0.726, 1.434, 16.476], [-0.552, 5.165, 16.46], [-1.246, 2.824, 17.756], [-2.578, 6.603, 17.79], [-3.924, 10.391, 17.811], [1.413, 3.785, 17.791], [0.064, 7.567, 17.733], [-5.255, 5.662, 17.861], [2.082, 6.149, 19.109], [-3.254, 4.233, 19.136], [-4.598, 8.044, 19.146], [0.757, 1.416, 19.147], [-0.584, 5.2, 19.124], [-1.918, 8.954, 19.119], [0.082, 7.554, 20.446], [-5.259, 5.661, 20.515], [1.413, 3.775, 20.473], [-1.259, 2.837, 20.466], [-2.593, 6.606, 20.479], [-3.93, 10.396, 20.484], [-0.582, 5.185, 21.806], [-1.926, 8.972, 21.806], [0.741, 1.424, 21.838], [2.077, 6.142, 21.776], [-3.26, 4.235, 21.818], [-4.604, 8.029, 21.822], [-2.576, 6.604, 23.155], [-3.927, 10.39, 23.078], [-1.247, 2.845, 23.188], [0.097, 7.55, 23.144], [-5.279, 5.664, 23.151], [1.434, 3.782, 23.182]]}}], "notes_on_the_results": {"notes": ["in 1 of its 4 cells the two crystals have mixed, so the interface isn't abrupt: the barrier there is that of the mixed layer found, and not of the contact's own crystal and face, and the interface energy includes the heat of that reaction, as far as this thin cell and short search let it go", "the search could add or remove atoms at the chemical potentials given, as if from a reservoir, and the interface energy includes what that gained; had the two crystals been their only source, with pure elements left over, the same cells would give 1.10 J/m², or less if those elements reacted in turn", "the calculated gap is 0.2 to 0.4 eV narrower than the measured one"]}, "run_times": ["structure search with the learned potential PET-MAD, 4 runs (92 to 191 atoms): 687 to 1,399 s each on 16 vCPUs (AMD EPYC).", "r²SCAN relaxation in our DFT code, 2 runs (190 to 191 atoms): 188 to 250 s each on 60 vCPUs (Intel Xeon).", "r²SCAN single point in our DFT code (190 atoms): 832 s on 60 vCPUs (Intel Xeon).", "r²SCAN relaxation in our DFT code, 2 runs (92 to 153 atoms): 55 to 420 s each on 16 vCPUs (AMD EPYC).", "r²SCAN single point in our DFT code (92 atoms): 119 s on 16 vCPUs (AMD EPYC).", "r²SCAN single point in our DFT code, 2 runs (153 to 191 atoms): 285 to 291 s each on 60 vCPUs (AMD EPYC)."]}